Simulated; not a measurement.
{"material": "amorphous Sb₁₅Si₁₅Se₇₀", "family": "infrared chalcogenide glasses", "design": {"base": "Se", "second": "Si", "second_percent": 15, "third": "Sb", "third_percent": 15, "fourth": null, "fourth_percent": 0}, "nominal_atomic_percent": {"Sb": 15.0, "Se": 70.0, "Si": 15.0}, "method": "One cell of this glass, which learned potentials quenched from the melt and DFT then relaxed. One cell's values scatter about the glass's. The melts were cooled under a load, which was chosen to bring six trial glasses near their measured densities. So fast a quench leaves more disorder than a real glass has, and the composition may really crystallise or unmix. VASP then calculated the cells in r²SCAN+rVV10 at one k-point, without spin. A cell counts as relaxed if no force is over 0.15 eV/Å. A learned potential proposes how the ions follow a strain or a field, and directions in which it slides are pinned. That can leave one cell's modulus a fifth too high. The moduli are Voigt's averages, an upper bound. Neighbours are counted within 0.4 Å of the sum of their covalent radii but not across four-membered rings, and their means are over the atoms. The mean bond length averages each kind of bond's median. The formation energy is from the elements' crystals and molecules, whose runs had their own cutoff and k-meshes, with no correction. The electrons' responses are plain r²SCAN's. The spectrum is of independent electrons on a finer mesh, with the empty bands raised by HSE06's shift. Tauc's line is fitted where α is 100,000 to 400,000 per cm. The index is at 1550 nm, from that spectrum alone. The index leaves out the defects' absorption, below the Tauc gap or under 0.25 eV in r²SCAN. A nearly gapless cell's index can be a fifth from the others'.", "check_against_measurements": {"summary": "Against measurements on chalcogenide films and glasses, this method's mean error, and its root-mean-square error in a change, were: density 3% low and 4% (32 cases, and 1 with no value); Young's modulus 14% low and 20% (32 cases); index 7% high and 11% (18 cases); dielectric constant κ 4% high and 24% (8 cases, and 2 with no value); Tauc gap 22% low and 29% (27 cases). Over amorphous materials of all sorts, they were 1% high and 2% for 50 bond lengths, and 1% high and 13% for 53 coordination numbers. Between like materials the Tauc gap did no better than predicting no change. There were too few cases to judge dielectric constant κ. No formation energy or thermal conductivity was compared.", "properties": {"density": {"bar": "met", "least_change_taken_as_resolved": "10%"}, "Young's modulus": {"bar": "missed, with an error in a change of 20%, against a bar of 13% and 44% for predicting no change", "least_change_taken_as_resolved": "22%"}, "refractive index": {"bar": "missed, with an error in a change of 11%, against a bar of 3.5% and 22% for predicting no change", "least_change_taken_as_resolved": "13%"}, "mean bond length": {"bar": "missed, with an error in a change of 2.7% among films, against a bar of 2% and 22% for predicting no change", "least_change_taken_as_resolved": "4%"}, "mean coordination number": {"bar": "missed, with an error in a change of 13% (15% among films), against a bar of 10% and 69% for predicting no change", "least_change_taken_as_resolved": "17%"}}, "failed": {"Tauc gap, between like materials": "an error in a change of 29%, against a bar of 9% and 24% for predicting no change"}}, "atoms_in_the_cell": {"Sb": 16, "Se": 72, "Si": 15}, "density_g_per_cm3": 4.138, "youngs_modulus_gpa": 13.349, "mean_coordination": 2.505, "mean_bond_length_angstrom": 2.429, "formation_energy_ev_per_atom": -0.243, "bulk_modulus_gpa": 11.693, "shear_modulus_gpa": 5.096, "failures": [], "structure_from_the_learned_potential": {"cubic_cell_side_angstrom": 14.642, "positions_angstrom": {"Sb": [[2.833, 0.725, 7.202], [12.013, 11.159, 14.194], [3.914, 5.268, 6.505], [9.385, 12.448, 1.749], [3.289, 3.377, 11.413], [10.652, 3.153, 11.857], [12.695, 1.435, 1.692], [1.071, 9.57, 4.967], [3.558, 3.497, 3.11], [8.851, 5.025, 2.43], [0.387, 9.137, 10.08], [2.473, 6.887, 12.83], [4.2, 10.231, 9.954], [7.805, 7.363, 14.063], [8.999, 0.307, 8.699], [0.181, 4.587, 3.688]], "Se": [[5.239, 0.558, 0.808], [5.669, 0.471, 3.096], [2.257, 5.71, 2.595], [7.174, 1.244, 10.316], [12.196, 4.855, 5.975], [7.541, 10.016, 14.293], [10.374, 7.58, 13.645], [10.517, 7.083, 8.53], [6.278, 12.314, 11.579], [7.417, 1.998, 3.527], [5.518, 4.495, 12.095], [4.467, 13.759, 8.521], [10.592, 9.318, 2.689], [14.194, 6.663, 10.202], [3.769, 7.746, 5.502], [12.706, 0.501, 10.315], [6.459, 10.438, 3.03], [1.934, 13.011, 2.846], [8.85, 4.28, 14.51], [5.439, 4.441, 4.631], [2.023, 9.527, 12.852], [9.824, 13.386, 11.956], [1.411, 0.57, 0.046], [1.341, 0.499, 3.537], [2.996, 8.06, 9.13], [12.379, 4.489, 13.257], [4.39, 2.631, 8.198], [13.453, 12.932, 12.95], [4.575, 12.277, 13.294], [13.68, 13.533, 7.016], [11.758, 11.587, 9.655], [5.731, 10.094, 7.861], [0.33, 6.732, 14.271], [5.517, 8.632, 11.519], [7.68, 10.208, 5.094], [7.581, 7.277, 1.985], [8.232, 12.461, 8.638], [2.729, 9.849, 2.799], [1.07, 1.516, 8.962], [5.949, 6.258, 7.921], [13.665, 0.547, 3.936], [0.466, 5.48, 8.383], [3.951, 0.938, 11.988], [5.647, 12.802, 0.6], [14.413, 3.331, 1.44], [13.794, 11.304, 4.265], [2.309, 11.71, 6.417], [11.9, 3.683, 9.627], [4.308, 6.955, 0.055], [13.032, 9.094, 11.919], [4.402, 11.161, 3.834], [0.868, 12.477, 9.801], [7.355, 0.79, 6.763], [11.335, 5.733, 2.057], [2.429, 3.92, 13.843], [9.336, 13.511, 4.11], [11.947, 12.641, 1.692], [9.009, 4.099, 7.37], [14.009, 9.762, 7.664], [8.916, 9.705, 10.871], [8.866, 4.914, 11.139], [1.394, 12.865, 0.525], [13.955, 9.997, 0.755], [13.799, 7.831, 3.754], [9.046, 0.215, 0.708], [1.723, 3.232, 5.286], [10.825, 2.328, 3.37], [11.102, 9.484, 6.113], [1.682, 0.433, 12.39], [13.949, 6.361, 6.523], [8.805, 6.723, 5.066], [5.652, 3.719, 1.161]], "Si": [[10.245, 5.877, 6.638], [4.559, 4.747, 14.178], [5.867, 0.902, 8.487], [10.793, 5.52, 14.509], [9.492, 8.892, 4.633], [7.038, 10.202, 12.105], [10.061, 4.946, 9.237], [14.396, 14.321, 9.016], [0.431, 11.798, 7.617], [14.593, 8.841, 13.565], [9.232, 0.774, 2.88], [12.391, 9.528, 4.166], [4.707, 8.102, 7.527], [12.012, 13.187, 11.252], [9.593, 11.782, 10.307]]}}, "structure_relaxed_by_dft": {"cubic_cell_side_angstrom": 14.785, "positions_angstrom": {"Sb": [[3.272, 0.959, 7.223], [12.067, 11.136, 14.077], [3.843, 5.316, 6.651], [9.409, 12.776, 1.424], [3.521, 3.136, 11.548], [10.403, 3.231, 12.004], [12.75, 1.498, 1.858], [0.86, 10.173, 4.767], [3.583, 3.599, 3.201], [8.896, 5.201, 2.607], [0.064, 8.972, 10.395], [2.121, 6.512, 12.884], [4.268, 10.217, 10.474], [7.733, 7.361, 14.355], [9.381, 0.201, 8.928], [0.184, 4.768, 3.686]], "Se": [[5.133, 0.611, 0.852], [5.59, 0.505, 3.152], [2.269, 5.709, 2.459], [7.519, 1.18, 10.482], [12.305, 5.23, 5.914], [7.535, 10.003, 14.519], [10.287, 7.595, 13.898], [10.786, 7.194, 8.714], [6.512, 12.357, 11.817], [7.375, 2.006, 3.614], [5.606, 4.492, 12.303], [4.817, 14.035, 8.497], [10.689, 9.541, 2.674], [14.277, 6.427, 10.35], [3.069, 7.818, 5.923], [13.398, 0.377, 10.511], [5.867, 9.093, 4.915], [2.045, 13.367, 2.815], [8.796, 4.354, 0.083], [5.365, 4.81, 4.671], [1.507, 9.305, 12.676], [10.406, 13.55, 11.993], [1.187, 0.636, 14.549], [1.308, 0.627, 3.775], [2.909, 8.086, 9.688], [12.247, 4.465, 13.368], [4.883, 2.774, 8.302], [13.956, 12.393, 12.766], [4.731, 12.289, 13.468], [14.142, 13.775, 7.051], [12.06, 11.672, 9.522], [5.144, 10.369, 8.032], [0.124, 6.544, 14.555], [6.021, 8.582, 11.439], [7.713, 10.617, 4.88], [7.606, 7.43, 2.138], [8.452, 12.527, 8.888], [2.693, 9.482, 2.777], [1.459, 1.561, 9.002], [5.829, 6.666, 7.882], [13.786, 0.551, 4.073], [0.416, 5.451, 8.4], [4.304, 0.797, 12.346], [5.538, 12.974, 0.712], [14.502, 3.325, 1.544], [13.787, 11.738, 3.831], [2.527, 12.053, 5.909], [11.687, 3.466, 9.741], [4.08, 7.047, 14.546], [12.798, 8.644, 12.085], [4.644, 10.459, 3.312], [1.418, 12.566, 9.584], [7.871, 0.851, 6.924], [11.416, 5.796, 2.106], [2.438, 3.832, 13.902], [9.461, 13.628, 3.875], [11.975, 12.917, 1.176], [9.063, 4.429, 7.344], [14.689, 9.987, 7.245], [9.396, 9.879, 11.281], [8.848, 5.156, 11.154], [0.883, 13.312, 0.77], [13.823, 9.853, 0.702], [13.956, 8.202, 3.95], [9.041, 0.472, 0.66], [1.655, 3.483, 5.4], [10.835, 2.37, 3.499], [11.218, 9.986, 6.081], [2.015, 0.19, 12.409], [14.124, 6.583, 6.638], [8.902, 7.146, 5.23], [5.578, 3.867, 1.219]], "Si": [[10.379, 6.196, 6.729], [4.52, 4.811, 14.307], [6.298, 0.977, 8.568], [10.767, 5.531, 14.733], [9.583, 9.279, 4.661], [7.332, 10.244, 12.286], [10.113, 5.058, 9.298], [0.212, 14.455, 9.034], [0.838, 12.051, 7.411], [14.354, 8.565, 13.736], [9.227, 0.878, 2.877], [12.449, 9.898, 4.115], [4.27, 8.287, 7.805], [12.543, 13.159, 11.194], [9.959, 11.881, 10.424]]}}, "run_times": ["melt and quench on a learned NEP in LAMMPS, and an anneal on PET-MAD-S 1.6, 6 runs (97 to 103 atoms): 1,085 to 1,281 s each on 4 vCPUs (AMD EPYC).", "r²SCAN+rVV10 relaxation in VASP, 6 runs (97 to 103 atoms): 387 to 2,423 s each on 16 vCPUs (AMD EPYC, Intel Xeon).", "r²SCAN response to a field in VASP, with no result, 2 runs: 55 to 101 s each on 16 vCPUs (Intel Xeon).", "r²SCAN+rVV10 elastic constants in VASP, 6 runs (97 to 103 atoms): 875 to 1,095 s each on 16 vCPUs (AMD EPYC, Intel Xeon).", "HSE06 levels in VASP, 4 runs (97 to 103 atoms): 191 to 236 s each on 16 vCPUs (AMD EPYC, Intel Xeon).", "r²SCAN optical spectrum in VASP, 4 runs (97 to 103 atoms): 455 to 944 s each on 16 vCPUs (AMD EPYC, Intel Xeon).", "r²SCAN response to a field in VASP, 2 runs (103 atoms): 1,766 to 3,184 s each on 16 vCPUs (AMD EPYC, Intel Xeon).", "r²SCAN+rVV10 force constants in VASP, 2 runs (103 atoms): 407 to 771 s each on 16 vCPUs (AMD EPYC, Intel Xeon)."]}